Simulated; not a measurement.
{"formula": "TmBi2O4I", "space_group": "P4/mmm", "property": "phonon spectrum", "method": {"name": "harmonic phonons by finite displacements in r²SCAN", "program": "Our DFT code for the forces and phonopy 4.13 for the interpolation, with our own scripts for the force constants and sums", "known_error": "In our tests of r²SCAN on insulators without moments, the highest optical frequency at Γ, without any longitudinal shift, was typically 1.3% from the measured one (91 crystals) and the entropy at 298 K 1.2% (62), with nine in ten within about 6 and 4%, but one soft polar mode was 30% too low."}, "notes": ["The force constants are from frozen waves at 7 distinct wavevectors, on a superlattice that is at least 10 Å across.", "The LO–TO splitting is from Born charges and ε∞ found by perturbation theory in our DFT code with r²SCAN.", "The sums over the modes are given whether or not the crystal survives to each temperature, and leave out anharmonicity and thermal expansion.", "The sums also lack the part of the 4f electrons that are held in the core.", "An instability between the calculated wavevectors could be missed, as could a weak one to a uniform strain.", "The Debye temperature is that of a Debye spectrum with the same mean frequency, and can lie far from the usual one, which rests on the sound waves.", "The dispersion's lines are in the reciprocal axes of the conventional cell, and run from Γ up to the wave that doubles the primitive cell. A point with * is interpolated, which is least sure for the lowest branches, and can make a real mode imaginary. At ζ = 0 the longitudinal modes have their shift for that direction.", "The vibrations are calculated without spin–orbit coupling, which can shift them with such heavy atoms.", "Our tests of these vibrations against measurement had no crystal with a partly filled 4f shell in the core.", "The remaining notes are on the crystal's structure and ground state.", "Tm is calculated as trivalent, with its 4f electrons held in the core, so their moment and levels are left out. Its PAW file is pslibrary's, regenerated with an added f projector that was set by agreement with VASP.", "Tm's empty 4f level may really lie below the conduction band, and narrow the gap.", "The gap in r²SCAN is typically 20 to 30% too narrow, by our tests.", "With spin–orbit coupling a gap in r²SCAN is usually too narrow, so it needn't be nearer the real one than the gap without.", "The ground state's values with spin–orbit coupling are our DFT code's without it, plus the changes that VASP finds in r²SCAN, since our DFT code can't add it with our PAW files that hold 4f electrons in the core."], "caution": "The crystal's structure or ground state is in some doubt; see the notes after the results.", "structure": {"cell": {"a": 3.879, "c": 9.663}, "sites": [["Tm", "1a", 0, 0, 0], ["Bi", "2h", 0.5, 0.5, 0.2527], ["O", "4i", 0, 0.5, 0.1383], ["I", "1b", 0, 0, 0.5]], "relaxed_in": "r²SCAN", "starting_structure": "a measured one from the Crystallography Open Database"}, "values": {"has_imaginary_modes": false, "highest_frequency_cm-1": 578, "optical_frequencies_at_gamma_cm-1": [58, 58, 59, 59, 67, 103, 103, 126, 187, 257, 257, 264, 264, 301, 401, 444, 458, 458, 461, 461, 548], "frequencies_at_zone_boundary_cm-1": {"Z": [24, 24, 40, 44, 44, 65, 65, 77, 103, 103, 130, 189, 259, 259, 262, 262, 301, 443, 458, 458, 462, 462, 518, 548], "R": [53, 58, 72, 72, 77, 88, 92, 98, 108, 135, 159, 161, 241, 358, 366, 373, 387, 390, 406, 422, 457, 477, 499, 519], "X": [53, 57, 71, 72, 73, 87, 98, 98, 103, 144, 158, 160, 240, 358, 365, 378, 385, 391, 407, 424, 453, 487, 500, 511], "M": [60, 93, 93, 101, 101, 106, 111, 123, 134, 134, 144, 175, 175, 242, 247, 279, 279, 285, 407, 407, 457, 535, 546, 578], "A": [61, 94, 94, 99, 99, 106, 115, 119, 135, 135, 144, 174, 174, 242, 247, 279, 279, 285, 407, 407, 460, 533, 553, 572]}, "dispersion_cm-1": {"(ζ, 0, 0)": {"ζ = 0": [0, 0, 0, 58, 58, 59, 67, 68, 103, 104, 126, 187, 257, 264, 264, 301, 394, 401, 444, 458, 458, 461, 530, 548], "ζ = 1/8*": [19, 30, 46, 60, 60, 62, 75, 77, 102, 109, 129, 175, 268, 273, 276, 304, 398, 398, 438, 455, 459, 464, 528, 544], "ζ = 1/4*": [42, 49, 59, 64, 69, 79, 89, 93, 100, 118, 142, 161, 263, 298, 306, 328, 391, 407, 430, 444, 450, 476, 521, 532], "ζ = 3/8*": [53, 57, 63, 71, 71, 88, 98, 98, 100, 135, 155, 157, 247, 336, 347, 352, 384, 409, 422, 435, 440, 484, 510, 518], "ζ = 1/2": [53, 57, 71, 72, 73, 87, 98, 98, 103, 144, 158, 160, 240, 358, 365, 378, 385, 391, 407, 424, 453, 487, 500, 511]}, "(ζ, ζ, 0)": {"ζ = 0": [0, 0, 0, 58, 58, 59, 67, 68, 103, 104, 126, 187, 257, 264, 264, 301, 394, 401, 444, 458, 458, 461, 530, 548], "ζ = 1/8*": [28, 32, 60, 61, 68, 72, 77, 85, 101, 116, 129, 171, 246, 252, 296, 313, 398, 413, 425, 445, 460, 476, 530, 542], "ζ = 1/4*": [57, 61, 62, 84, 85, 90, 93, 96, 113, 144, 147, 156, 221, 246, 270, 326, 378, 396, 422, 438, 444, 515, 521, 550], "ζ = 3/8*": [58, 85, 89, 93, 96, 97, 102, 119, 119, 144, 166, 168, 199, 230, 252, 297, 312, 323, 420, 423, 448, 528, 540, 568], "ζ = 1/2": [60, 93, 93, 101, 101, 106, 111, 123, 134, 134, 144, 175, 175, 242, 247, 279, 279, 285, 407, 407, 457, 535, 546, 578]}, "(0, 0, ζ)": {"ζ = 0": [0, 0, 0, 58, 58, 59, 59, 94, 103, 103, 126, 189, 257, 257, 264, 264, 301, 444, 458, 458, 461, 461, 518, 548], "ζ = 1/8*": [8, 8, 13, 55, 55, 61, 61, 92, 103, 103, 126, 189, 257, 257, 264, 264, 301, 443, 458, 458, 461, 461, 518, 548], "ζ = 1/4*": [15, 15, 26, 50, 50, 64, 64, 86, 103, 103, 128, 189, 258, 258, 263, 263, 301, 443, 458, 458, 462, 462, 518, 548], "ζ = 3/8*": [21, 21, 36, 46, 46, 65, 65, 80, 103, 103, 130, 189, 258, 258, 263, 263, 301, 443, 458, 458, 462, 462, 518, 548], "ζ = 1/2": [24, 24, 40, 44, 44, 65, 65, 77, 103, 103, 130, 189, 259, 259, 262, 262, 301, 443, 458, 458, 462, 462, 518, 548]}}, "density_of_states": {"bin_width_cm-1": 40, "percent_of_modes": [1, 16, 21, 9, 3, 2, 7, 5, 5, 4, 10, 6, 5, 7, 1]}, "mean_frequency_cm-1": 247, "mean_frequency_by_element_cm-1": {"Tm": 119, "Bi": 114, "O": 388, "I": 74}, "debye_temperature_of_the_mean_frequency_K": 473, "widest_gap_cm-1": 0, "zero_point_energy_meV_per_atom": 45.9, "vibrational_free_energy_meV_per_atom": {"50 K": 45, "100 K": 41, "200 K": 24, "298 K": -2, "600 K": -121, "1000 K": -338}, "vibrational_entropy_J_per_K_mol_atoms": {"50 K": 4.0, "100 K": 10.7, "200 K": 21.5, "298 K": 29.5, "600 K": 45.5, "1000 K": 57.9}, "isochoric_heat_capacity_J_per_K_mol_atoms": {"50 K": 7.0, "100 K": 12.4, "200 K": 18.6, "298 K": 21.4, "600 K": 23.9, "1000 K": 24.6}, "isochoric_specific_heat_at_298_K_J_per_g_K": 0.221, "mean_on_site_force_constant_N_per_m": {"Tm": 170, "Bi": 213, "O": 153, "I": 45}, "rms_displacement_along_one_axis_at_298_K_Å": {"Tm": 0.078, "Bi": 0.075, "O": 0.085, "I": 0.114}, "rms_displacement_along_one_axis_at_0_K_Å": {"Tm": 0.032, "Bi": 0.03, "O": 0.056, "I": 0.044}, "rms_displacement_by_axis_at_298_K_Å": {"Tm": {"c": 0.088, "perpendicular to c": 0.071}, "Bi": {"c": 0.077, "perpendicular to c": 0.073}, "O": {"c": 0.095, "perpendicular to c": 0.08}, "I": {"c": 0.132, "perpendicular to c": 0.104}}}, "ground_state": {"method": "r²SCAN", "program": "our DFT code", "energy_above_hull_meV_per_atom": 0, "magnetic_order_without_4f_moments": "none"}, "notes_on_the_results": {"notes": ["The optical frequencies at Γ are without the shift of the longitudinal modes, which takes none above the highest.", "The zone's boundary is listed only where a wave doubles the cell. The softest mode there has 65% of its kinetic energy on Bi and 26% on Tm, and moves the atoms mostly perpendicular to c.", "The spectrum has no gap wider than 6 cm⁻¹.", "The remaining notes are on the crystal's structure and ground state.", "The ground state's band edges weren't searched for again with spin–orbit coupling, so its gap with that may be too wide."]}, "run_times": {"this_property": ["Our DFT code, r²SCAN single point, 9 runs (8 atoms, 144 k-points): 12 to 31 s each on 4 vCPUs (AMD EPYC), summing to 4.0 min.", "Our DFT code, r²SCAN single point, 24 runs: from 9 s (16 atoms, 72 k-points) to 45 s (32 atoms, 36 k-points) on 16 vCPUs (AMD EPYC), summing to 8.7 min.", "Our DFT code, r²SCAN DFPT permittivity and Born charges with their ground state (8 atoms, 100 k-points, 400-point k-mesh for the field's response in a reduced basis, 1,176-point k-mesh for the sum of the electric susceptibility): 2.3 min on 4 vCPUs (AMD EPYC).", "phonopy, phonon spectrum and thermal properties from given force constants (8 atoms): 2 s on 4 vCPUs (AMD EPYC).", "phonopy, phonon density of states from given force constants (8 atoms): 2 s on 4 vCPUs (AMD EPYC).", "phonopy, phonon dispersion from given force constants (8 atoms): 2 s on 4 vCPUs (AMD EPYC).", "Together these used 2.7 vCPU-hours."]}}